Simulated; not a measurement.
{"material": "amorphous TiO₂", "defect": "Si in place of Ti", "method": "These results are calculated by density functional theory, in the hybrid HSE06 unless a key names another functional. The film is modelled by 6 periodic cells, with no surface, which were chosen from 8 for a low energy and a wide gap. First the learned potential PET-MAD-S 1.6 quenched them from the melt at about 50 K/ps, with springs to keep hot anions from pairing. r²SCAN then aged each by keeping whichever of over 100 local disturbances lowered it, and r²SCAN+rVV10 relaxed it to zero stress. Plain r²SCAN then relaxed its atoms once more. Each site is a random Ti atom of a cell. The film only relaxes about the defect, and isn't melted or annealed with it, so an impurity that was there during growth may be bonded otherwise. Our plane-wave PAW DFT code relaxed each charge at fixed volume and spin, first in r²SCAN (500 eV) from distorted starts and from the neighbouring charges' structures, and then in HSE06 (450 eV) from the best of those, at Γ. Spin–orbit coupling and zero-point motion are left out. Charged cells have Kumagai and Oba's correction, and vertical levels that of Gake et al., both in our own code, with the film's dielectric constants from perturbation theory in r²SCAN, at Γ in one to three of its cells.", "known_error": "In our tests, mostly on vacancies, H and main-group guests in oxides and nitrides, a site's thermodynamic level in HSE06 moved by 0.05 eV in VASP at the same structures (root mean square), by 0.2 in a cell four times as large, and by 0.2 with 60% more starts, which moved a mean of six sites by 0.1. Most hardly moved, and a few by 1 eV or more. Those starts moved HSE06's vertical levels by 0.4 eV, and formation energies in both HSE06 and r²SCAN by 0.2, apart from two sites in Si₃N₄. Where we compared them, HSE06's gaps of such cells lay from about 1.5 eV under measured ones (SiO₂ and AlN) to about 1 over (Nb₂O₅), so whether a level near an edge is in a real film's gap isn't settled.", "check_against_measurements": "In HSE06, eleven vertical levels in amorphous oxides were 0.9 eV from measured absorption, photoemission and detrapping energies (root mean square), which misses our bar of 0.6, though an absorption also has the attraction that these leave out. The error in a change was 1.2 eV, against 2.1 for predicting none. HSE06's thermodynamic levels in two silicate glasses failed against redox potentials in melts: under 80% of pairs were in order, and changes were worse than predicting none. A melt compensates each charge and these cells don't, and the errors follow the defect's charge, by about 1 eV for each unit.", "definitions": "A level is the Fermi level at which two relaxed charges are equal in energy, whatever barrier lies between them. A vertical level keeps the atoms of its first charge, and has no attraction between electron and hole. Each method's edges are its own highest filled and lowest empty levels of the same cell with nothing added. They can be tail states, and they and the film's own traps can lie on the miscoordinated atoms that a fast quench leaves. U is the level at which a charge gains an electron less that at which it loses one. It is given only at sites where every carrier is on or beside the defect, and the spin on the Si changes in both steps with no bond between anions made or broken, so its mean needn't be the difference of the mean levels. A carrier counts as spread if under about half of it lies in a sphere of 15 atoms' volume. So small a cell can't hold a shallow, hydrogen-like state. A state with no unpaired electron is spin-restricted. Each method has its own state of each charge, which is the lowest that it found, except that one with a spread carrier has to be 0.7 eV lower to count, and one with a carrier trapped elsewhere 0.5 eV. Charges that weren't tried can be lower, as the film itself can trap further carriers. A bond is any contact within 0.45 Å of the covalent radii's sum that no third atom bridges at over 80°. Formation energies have the Fermi level at the method's own valence edge, and exchange atoms with Si and ω-Ti. They leave out what the glass itself gained, where undoing the defect shows a gain. If the Si held all the change, its formal valence would be the charge plus 4. An atom's spin or share is that in its Voronoi cell.", "charges_tried": ["+1", "0", "−1", "−2"], "site": "2 of 6", "place_angstrom": [1.5, 6.31, 1.97], "bonds_of_the_Ti_that_was_there_in_r2scan": "O at 1.84, O at 1.84, O at 1.94, O at 2.01, O at 2.03, O at 2.11 Å", "the_host_cells_atoms_by_number_of_bonds_in_r2scan": {"O": {"2": 16, "3": 46, "4": 10}, "Ti": {"5": 8, "6": 26, "7": 2}}, "structure_before_relaxing_made_from_the_r2scan_host": {"lattice_angstrom": [[10.793, -0.065, -0.27], [-0.067, 10.968, -0.284], [-0.276, -0.288, 10.715]], "positions_angstrom": {"O1": [7.68, 6.9, 1.8], "O2": [7.91, 8.21, 5.47], "O3": [10.62, 1.47, -0.19], "O4": [2.48, 8.18, 9.56], "O5": [7.06, 0.1, 5.81], "O6": [9.34, 9.24, 10.44], "O7": [0.48, 2.34, 2.52], "O8": [8.64, 2.74, 4.87], "O9": [9.69, 10.28, 5.7], "O10": [10.11, 0.92, 4.14], "O11": [2.57, 9.88, 7.36], "O12": [8.84, 8.46, 7.78], "O13": [8.07, 4.98, 10.7], "O14": [4.33, 8.24, 6.93], "O15": [4.32, 9.82, 9.29], "O16": [4.97, 2.05, 4.67], "O17": [9.86, 8.01, 3.84], "O18": [8.25, 10.81, 8.24], "O19": [2.88, 0.3, 4.16], "O20": [3.62, 3.24, 7.32], "O21": [2.43, 6.11, 8.13], "O22": [8.29, 9.58, 2.93], "O23": [10.29, 6.23, 5.7], "O24": [3.7, 8.66, 4.06], "O25": [3.19, 6.56, 1.28], "O26": [7.42, 1.4, 3.32], "O27": [0.3, 3.58, 5.52], "O28": [8.16, 3.48, 1.76], "O29": [2.38, 2.29, 10.95], "O30": [8.43, 4.74, 6.47], "O31": [6.6, 2.62, 6.76], "O32": [1.12, 6.57, 0.01], "O33": [5.7, 4.17, 8.3], "O34": [7.05, 7.51, 9.61], "O35": [1.03, 5.68, 3.93], "O36": [1.36, 1.11, 6.26], "O37": [6.39, 9.19, 7.71], "O38": [5.96, 7.65, 3.84], "O39": [5.81, 10.2, 2.46], "O40": [5.01, 2.38, 9.98], "O41": [9.69, 2.17, 7.36], "O42": [9.18, 0.67, 1.75], "O43": [7.97, 2.4, 9.58], "O44": [7.0, 10.34, -0.1], "O45": [4.77, 6.48, 9.31], "O46": [5.75, 0.61, 8.55], "O47": [2.72, 3.16, 4.46], "O48": [0.59, 8.34, 7.14], "O49": [8.39, 5.83, 3.86], "O50": [1.73, 4.38, 1.92], "O51": [5.93, 4.85, 0.42], "O52": [4.22, 0.58, 0.74], "O53": [0.42, 10.17, 2.49], "O54": [2.4, 7.18, 5.72], "O55": [1.58, -0.3, 0.36], "O56": [0.13, 0.1, 8.54], "O57": [4.55, 3.57, 2.22], "O58": [5.46, 7.79, 1.02], "O59": [10.3, 5.99, 1.4], "O60": [1.02, 9.45, 4.84], "O61": [9.71, 6.04, 8.53], "O62": [3.93, 5.65, 4.1], "O63": [3.25, 9.34, 1.69], "O64": [4.84, 5.87, 6.65], "O65": [3.21, 4.57, 9.9], "O66": [4.19, 0.79, 6.79], "O67": [9.92, 4.03, 3.16], "O68": [1.45, 7.81, 3.03], "O69": [10.62, 3.69, 10.07], "O70": [6.11, 4.32, 4.86], "O71": [7.11, 6.44, 7.26], "O72": [6.73, 1.64, 0.95], "Ti73": [6.8, 1.71, 5.08], "Ti74": [9.37, 1.26, 8.88], "Ti75": [3.12, 1.49, 5.43], "Ti76": [2.88, 6.72, -0.52], "Ti77": [1.0, 2.9, 0.78], "Ti78": [0.69, 7.38, 4.84], "Ti79": [9.46, 4.66, 4.98], "Ti80": [4.55, 10.14, 7.52], "Ti81": [5.34, 11.38, 10.14], "Ti82": [0.75, 10.3, 6.89], "Ti83": [3.88, 4.9, 8.06], "Ti84": [4.17, 7.09, 5.09], "Ti85": [10.0, 9.93, 3.7], "Ti86": [7.85, 7.73, 3.62], "Ti87": [5.73, 7.37, 8.01], "Ti88": [4.15, 3.65, 0.41], "Ti89": [9.19, 2.19, 3.0], "Ti90": [4.51, 3.84, 3.96], "Ti91": [8.02, 9.75, 6.44], "Ti92": [6.54, 4.63, 6.6], "Ti93": [3.15, 10.07, -0.01], "Ti94": [9.02, 6.75, 7.08], "Ti95": [10.62, 10.78, 0.53], "Ti96": [1.13, 3.84, 3.64], "Ti97": [7.22, 3.37, 0.14], "Ti98": [9.9, 5.3, 10.18], "Ti99": [4.94, 8.68, 2.54], "Ti100": [7.38, 0.04, 2.01], "Ti101": [5.18, 2.3, 7.91], "Ti102": [2.29, 7.95, 7.55], "Ti103": [6.54, 6.63, 0.21], "Ti104": [10.45, 1.89, 5.76], "Ti105": [2.18, 9.62, 3.31], "Ti106": [7.88, 9.18, 9.34], "Ti107": [8.73, 5.3, 2.02], "Si108": [1.5, 6.31, 1.97]}}, "gap_in_hse06_ev": 4.27, "gap_in_r2scan_ev": 3.01, "levels": [{"charges": "+1/0", "above_valence_edge_in_hse06_ev": 0.9, "below_conduction_edge_in_hse06_ev": 3.37, "above_valence_edge_in_r2scan_ev": 0.29, "notes_on_hse06": ["Here the spin changes on the atoms beside the Si, and hardly on the Si itself."]}, {"charges": "0/−1", "above_valence_edge_in_hse06_ev": 3.56, "below_conduction_edge_in_hse06_ev": 0.71, "above_valence_edge_in_r2scan_ev": 2.8, "notes_on_hse06": ["Here a carrier lies mainly on the film's atoms beyond the defect's first neighbours at charge −1, in a trap that the film has anyway or that the defect made."]}, {"charges": "−1/−2", "above_valence_edge_in_hse06_ev": 3.76, "below_conduction_edge_in_hse06_ev": 0.52, "above_valence_edge_in_r2scan_ev": 3.01, "notes_on_hse06": ["Here a carrier lies mainly on the film's atoms beyond the defect's first neighbours at charge −1 and −2, in a trap that the film has anyway or that the defect made."]}], "vertical_levels": [{"from_charge": "+1", "to_charge": "0", "above_valence_edge_in_hse06_ev": 2.44, "below_conduction_edge_in_hse06_ev": 1.83}], "states_in_hse06": [{"charge": "+1", "unpaired_electrons": 1, "carriers": "on or beside the defect", "lowest_of_the_charges_tried_at_fermi_levels": "below 0.90 eV", "formation_energy_in_r2scan_ev": 1.42, "correction_included_in_hse06_ev": -0.07, "bonds_of_the_added_Si": "O at 1.67, O at 1.69, O at 1.69, O at 1.72, O at 1.74 Å", "atoms_with_most_spin": [{"atom": "O25", "spin": 0.83, "from_the_added_atom_angstrom": 1.7, "bonds": "Si at 1.72, Ti at 2.11 Å"}], "other_minima": [{"uncorrected_energy_over_this_in_hse06_ev": -0.11, "unpaired_electrons": 1, "carriers": "some trapped elsewhere in the film"}, {"uncorrected_energy_over_this_in_hse06_ev": 0.18, "unpaired_electrons": 1}], "unpaired_electrons_tried_in_either_method": [1], "starts": {"HSE06": 4, "r²SCAN": 14}, "largest_force_ev_per_angstrom": 0.036, "relaxed_positions_of_atoms_that_moved_over_0.15_angstrom": {"O2": [7.82, 8.34, 5.41], "O7": [0.85, 2.25, 2.54], "O19": [2.92, 0.12, 4.12], "O20": [3.53, 3.25, 7.71], "O25": [2.48, 6.52, 1.44], "O26": [7.3, 1.28, 3.31], "O28": [8.0, 3.54, 1.87], "O30": [8.31, 4.76, 6.3], "O31": [6.44, 2.66, 6.69], "O32": [0.76, 6.91, -0.52], "O35": [0.86, 5.62, 4.06], "O39": [5.87, 10.01, 2.35], "O45": [4.93, 6.44, 9.24], "O50": [1.6, 4.52, 2.08], "O58": [5.27, 7.49, 1.07], "O59": [10.45, 6.03, 1.44], "O61": [9.33, 5.76, 8.47], "O63": [3.22, 9.19, 1.65], "O64": [4.67, 5.72, 6.58], "O65": [3.2, 4.82, 10.12], "O68": [1.33, 7.68, 3.13], "O69": [10.77, 3.82, 10.12], "O71": [6.97, 6.47, 7.11], "Ti75": [3.17, 1.35, 5.32], "Ti76": [2.47, 6.8, -0.65], "Ti78": [0.63, 7.42, 5.05], "Ti83": [3.94, 4.98, 8.18], "Ti88": [4.23, 3.78, 0.4], "Ti89": [8.94, 2.16, 3.04], "Ti94": [8.89, 6.67, 7.08], "Ti96": [1.1, 3.62, 3.71], "Ti105": [2.16, 9.46, 3.28], "Si108": [1.16, 6.15, 2.48]}}, {"charge": "0", "unpaired_electrons": 0, "lowest_of_the_charges_tried_at_fermi_levels": "above 0.90 eV and below 3.56 eV", "formation_energy_in_r2scan_ev": 1.71, "bonds_of_the_added_Si": "O at 1.66, O at 1.71, O at 1.72, O at 1.73, O at 1.76 Å", "other_minima": [{"uncorrected_energy_over_this_in_hse06_ev": 0.32, "unpaired_electrons": 0}], "unpaired_electrons_tried_in_either_method": [0], "starts": {"HSE06": 3, "r²SCAN": 15}, "largest_force_ev_per_angstrom": 0.019, "relaxed_positions_of_atoms_that_moved_over_0.15_angstrom": {"O2": [7.84, 8.33, 5.41], "O7": [0.8, 2.23, 2.54], "O19": [2.91, 0.12, 4.14], "O20": [3.53, 3.24, 7.67], "O25": [2.37, 6.6, 1.27], "O26": [7.3, 1.3, 3.29], "O28": [8.02, 3.54, 1.85], "O30": [8.27, 4.78, 6.26], "O31": [6.44, 2.66, 6.67], "O32": [0.7, 6.87, -0.69], "O35": [0.88, 5.63, 4.0], "O39": [5.87, 10.02, 2.34], "O45": [4.95, 6.42, 9.24], "O50": [1.58, 4.47, 2.08], "O58": [5.29, 7.5, 1.07], "O59": [10.47, 6.03, 1.39], "O61": [9.22, 5.7, 8.43], "O62": [3.82, 5.62, 4.01], "O64": [4.67, 5.71, 6.56], "O65": [3.2, 4.77, 10.06], "O68": [1.34, 7.68, 3.16], "O69": [10.76, 3.79, 10.11], "O71": [6.94, 6.49, 7.08], "Ti75": [3.16, 1.36, 5.32], "Ti76": [2.43, 6.75, -0.53], "Ti78": [0.62, 7.39, 5.0], "Ti84": [4.1, 6.95, 5.08], "Ti89": [8.96, 2.16, 3.02], "Ti92": [6.41, 4.63, 6.5], "Ti94": [8.87, 6.66, 7.06], "Ti96": [1.08, 3.63, 3.68], "Ti105": [2.16, 9.44, 3.28], "Si108": [1.23, 6.17, 2.39]}}, {"charge": "−1", "unpaired_electrons": 1, "carriers": "some trapped elsewhere in the film", "lowest_of_the_charges_tried_at_fermi_levels": "above 3.56 eV and below 3.76 eV", "formation_energy_in_r2scan_ev": 4.51, "correction_included_in_hse06_ev": 0.12, "bonds_of_the_added_Si": "O at 1.65, O at 1.71, O at 1.72, O at 1.73, O at 1.77 Å", "atoms_with_most_spin": [{"atom": "Ti89", "spin": 0.73, "from_the_added_atom_angstrom": 4.9, "bonds": "O at 2.01, O at 2.03, O at 2.03, O at 2.05, O at 2.08, O at 2.10, O at 2.22 Å"}], "other_minima": [{"uncorrected_energy_over_this_in_hse06_ev": 0.3, "unpaired_electrons": 1}], "unpaired_electrons_tried_in_either_method": [1], "starts": {"HSE06": 3, "r²SCAN": 11}, "largest_force_ev_per_angstrom": 0.027, "relaxed_positions_of_atoms_that_moved_over_0.15_angstrom": {"O19": [2.88, 0.15, 4.14], "O20": [3.52, 3.24, 7.63], "O25": [2.41, 6.59, 1.28], "O30": [8.24, 4.78, 6.31], "O31": [6.44, 2.65, 6.67], "O32": [0.74, 6.86, -0.68], "O39": [5.89, 9.99, 2.34], "O45": [4.93, 6.41, 9.25], "O50": [1.56, 4.47, 2.08], "O58": [5.26, 7.48, 1.08], "O59": [10.48, 6.07, 1.41], "O61": [9.24, 5.74, 8.45], "O64": [4.66, 5.7, 6.55], "O65": [3.19, 4.73, 10.05], "O68": [1.34, 7.71, 3.15], "O71": [6.92, 6.49, 7.12], "Ti75": [3.12, 1.36, 5.33], "Ti76": [2.48, 6.75, -0.53], "Ti78": [0.63, 7.41, 5.02], "Ti84": [4.15, 6.95, 5.05], "Ti92": [6.39, 4.63, 6.52], "Ti94": [8.85, 6.67, 7.06], "Ti96": [1.04, 3.71, 3.73], "Ti105": [2.16, 9.44, 3.28], "Si108": [1.26, 6.18, 2.39]}}, {"charge": "−2", "unpaired_electrons": 2, "carriers": "some trapped elsewhere in the film", "lowest_of_the_charges_tried_at_fermi_levels": "above 3.76 eV", "formation_energy_in_r2scan_ev": 7.52, "correction_included_in_hse06_ev": 0.3, "bonds_of_the_added_Si": "O at 1.65, O at 1.70, O at 1.72, O at 1.72, O at 1.77 Å", "atoms_with_most_spin": [{"atom": "Ti86", "spin": 0.81, "from_the_added_atom_angstrom": 4.8, "bonds": "O at 1.96, O at 2.02, O at 2.05, O at 2.06, O at 2.06, O at 2.11 Å"}, {"atom": "Ti89", "spin": 0.73, "from_the_added_atom_angstrom": 4.9, "bonds": "O at 2.00, O at 2.01, O at 2.02, O at 2.06, O at 2.08, O at 2.09, O at 2.25 Å"}], "other_minima": [{"uncorrected_energy_over_this_in_hse06_ev": 0.16, "unpaired_electrons": 0}, {"uncorrected_energy_over_this_in_hse06_ev": 0.4, "unpaired_electrons": 2}], "unpaired_electrons_tried_in_either_method": [0, 2], "starts": {"HSE06": 3, "r²SCAN": 30}, "largest_force_ev_per_angstrom": 0.031, "relaxed_positions_of_atoms_that_moved_over_0.15_angstrom": {"O2": [7.78, 8.34, 5.48], "O20": [3.52, 3.24, 7.61], "O25": [2.42, 6.59, 1.26], "O30": [8.23, 4.78, 6.3], "O31": [6.45, 2.66, 6.67], "O32": [0.74, 6.86, -0.69], "O38": [5.8, 7.49, 3.93], "O39": [5.9, 9.98, 2.4], "O45": [4.9, 6.42, 9.23], "O50": [1.56, 4.47, 2.06], "O58": [5.26, 7.48, 1.08], "O59": [10.49, 6.07, 1.37], "O61": [9.27, 5.75, 8.42], "O62": [3.79, 5.58, 4.01], "O64": [4.65, 5.71, 6.54], "O65": [3.19, 4.72, 10.03], "O68": [1.33, 7.71, 3.11], "O69": [10.74, 3.78, 10.09], "O70": [6.0, 4.3, 4.76], "O71": [6.92, 6.48, 7.13], "Ti75": [3.12, 1.36, 5.32], "Ti76": [2.48, 6.76, -0.55], "Ti78": [0.62, 7.41, 4.99], "Ti84": [4.18, 6.93, 5.01], "Ti92": [6.39, 4.63, 6.51], "Ti94": [8.85, 6.69, 7.04], "Ti96": [1.04, 3.7, 3.71], "Ti99": [4.94, 8.52, 2.57], "Ti105": [2.16, 9.44, 3.26], "Si108": [1.26, 6.19, 2.36]}}]}